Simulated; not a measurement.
{"formula": "Sr2Ca5Mg", "space_group": "I4/mmm", "property": "orbital make-up of the electronic states", "method": {"name": "r²SCAN, with Löwdin's projections of the states", "program": "our DFT code", "known_error": "In our tests on 61 crystals, our DFT code and VASP agreed within 0.05 eV on a centre and 1 point on a share nine times in ten, but another choice of orbitals often changes a share by 10 to 60% of itself, and typically moves a centre by 0.1 eV, or by 0.3 for an early metal's d and 0.7 for a metal's p."}, "notes": ["Our DFT code projects the states on free atoms' orbitals, made orthogonal by Löwdin's method, and our own script averages over energy, so counts and shares are approximate.", "Densities of states are of both spins, and are converged to about 5%, except beside narrow peaks and in dips. Those at the Fermi level are averaged over about 0.1 eV, so beside a steep edge they take in its tail.", "The rest of the states lies in shells that aren't named, such as most elements' outer s, or in no orbital, as between the atoms. Most metals' empty p shells aren't projected on, so their neighbours' counts and shares take in part of that weight.", "The empty d shells of Sr and Ca are projected on for the shares, and not for the counts.", "The d shells of Sr and Ca are wide enough to take in part of the neighbours' states, so their weight at the Fermi level can be too high."], "caution": "The crystal's structure or ground state is in some doubt; see the notes after the results.", "structure": {"cell": {"a": 5.722, "c": 21.043}, "sites": [["Sr", "4e", 0, 0, 0.2481], ["Ca", "2a", 0, 0, 0], ["Ca", "8g", 0, 0.5, 0.1076], ["Mg", "2b", 0, 0, 0.5]], "relaxed_in": "r²SCAN", "starting_structure": "a calculated one from the Alexandria database"}, "values": {"states_at_the_fermi_level_per_eV_per_atom": 1.28, "mean_states_per_eV_per_atom_in_ranges_from_the_fermi_level": {"−1.5 to 0 eV": 0.78, "−0.3 to 0 eV": 1.17, "0 to 0.3 eV": 1.0, "0 to 1.5 eV": 1.43}, "shares_at_the_fermi_level_percent": {"Ca 3d": 44, "Sr 4d": 26, "the rest": 30}, "states_at_the_fermi_level_per_eV_per_atom_of_its_element": {"Sr 4d": 1.31, "Ca 3d": 0.91}}, "ground_state": {"method": "r²SCAN", "program": "our DFT code", "energy_above_hull_meV_per_atom": 49, "magnetic_order": "antiferromagnetic", "kind_of_order_is_decided_in_this_method": false}, "notes_on_the_results": {"notes": ["This analysis names no shell of its elements.", "Within 1.5 eV of the Fermi level the density of states, per eV and atom and averaged over about 0.1 eV, is highest (2.19) at +1.45 eV. Within 1.5 eV of the Fermi level it is lowest (0.51) at −1.35 eV.", "The remaining notes are on the crystal's structure and ground state.", "The magnetic order is undecided, since the lowest states are too close to rank with confidence. Only some starts reach its moments, and DFT often gives such a metal moments that the real one lacks, so this one's may not be real."]}, "run_times": {"this_property": ["Our DFT code, r²SCAN single point with density of states (16 atoms, 108 k-points, 576-point k-mesh for the density of states, spin-polarised): 2.7 min on 16 vCPUs (AMD EPYC)."]}}